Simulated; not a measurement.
{"formula": "NaMnVO4", "space_group": "Pnma", "property": "a calculation that gave no result", "of": {"calculation": "magnetocrystalline anisotropy", "settings": {"functional": "r2SCAN", "self-consistent": false}}, "method": {"name": "magnetocrystalline anisotropy, for the crystal as relaxed in r²SCAN+U (U = 1.7 eV on Mn and 1 eV on V)", "program": "dft"}, "notes": ["The remaining notes are on the crystal's structure and ground state.", "In our tests on oxides of divalent Mn or Ni, the gap in r²SCAN with a U was mostly too narrow, by up to 1.8 eV.", "r²SCAN+U can choose the wrong magnetic order, or give one to a crystal that really has none."], "structure": {"cell": {"a": 9.549, "b": 6.856, "c": 5.29}, "sites": [["Na", "4c", 0.1472, 0.25, 0.4859], ["Mn", "4a", 0, 0, 0], ["V", "4c", 0.3199, 0.25, 0.9801], ["O", "4c", 0.1375, 0.25, 0.9396], ["O", "4c", 0.3774, 0.25, 0.2911], ["O", "8d", 0.1149, 0.5535, 0.3265]], "relaxed_in": "r²SCAN+U (U = 1.7 eV on Mn and 1 eV on V)", "starting_structure": "a measured one from the Crystallography Open Database"}, "ground_state": {"method": "r²SCAN+U", "program": "dft", "energy_above_hull_meV_per_atom": 0, "magnetic_order": "antiferromagnetic"}, "notes_on_the_results": {"notes": ["The anisotropy is not settled, since the spins' response to spin–orbit coupling comes out unstable. An unstable response may be the method's fault, or the calculated collinear order may be no minimum."]}, "run_times": {"this_calculation": ["r²SCAN single point with force-theorem magnetic anisotropy, stopped by an error, 3 runs (56 atoms, 16 k-points, spin-polarised): 5.3 to 6.6 min each on 16 vCPUs (AMD EPYC), summing to 18 min."]}}